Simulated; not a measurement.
{"formula": "Mg2SnSiP4", "space_group": "I-4", "property": "point defect", "of": {"defect": "Si on Sn's site"}, "method": {"name": "r²SCAN supercell at one k-point, searched from several starting structures in PBEsol, corrected for its size, and set against HSE06's band edges", "program": "VASP 6.6.1, with our DFT code for the band edges and the permittivity, and pydefect 0.10.1 for the correction", "known_error": "This sort of defect wasn't checked systematically, but donors' levels deeper than 0.1 eV were 0.4 eV from measured ones on average, and anion vacancies' 0.6 eV; formation energies were 0.5 eV off for Schottky and Frenkel pairs, nearly all in halides, and a like calculation of neutral oxygen vacancies was 0.8 eV off."}, "notes": ["Charges from +2 to −2 were calculated, in a supercell of 48 atoms whose images lie 10.7 Å apart. There, at one mean-value k-point, away from Γ, VASP relaxed 16 defect structures with PBEsol, and then, with r²SCAN, the best at each charge that the defect held. A relaxation stops, often at its first step in the second functional, once it is predicted to gain under 4 meV more in the first or 8 meV in the second, and that gain is counted. One that runs out of steps may have up to 50 meV left. The size correction (after Kumagai and Oba) uses a static permittivity of 10.3 to 10.9 by axis.", "An electron that might trap itself beside it wasn't sought. Only the nearest neighbours are listed, so longer bonds may be left out.", "The remaining notes are on the crystal's structure and ground state.", "The gap in r²SCAN is typically 20 to 30% too narrow, by our tests."], "caution": "Some of these results are doubtful; see the notes after them.", "values": {"host_band_gap_eV": 2.34, "stable_charges": [0], "transition_levels": [], "formation_energy_with_fermi_level_at_valence_band_top_eV": {"+2": 0.72, "0": 0.19}, "formation_energy_with_fermi_level_in_mid_gap_eV": 0.19, "growth_for_these_energies": {"favours_the_defect": "most", "chemical_potentials_from_elements_at_0_K_eV": {"Si": -0.45, "Sn": 0.0}, "in_equilibrium_with": ["solid MgSiP₂ from the Materials Project"]}}, "structure": {"cell": {"a": 5.8, "c": 10.888}, "sites": [["Mg", "2a", 0, 0, 0], ["Mg", "2c", 0, 0.5, 0.25], ["Sn", "2b", 0, 0, 0.5], ["Si", "2d", 0, 0.5, 0.75], ["P", "8g", 0.2287, 0.273, 0.8661]], "relaxed_in": "r²SCAN", "starting_structure": "a calculated one from the Open Quantum Materials Database"}, "ground_state": {"method": "r²SCAN", "program": "our DFT code", "energy_above_hull_meV_per_atom": 4, "magnetic_order": "none"}, "notes_on_the_results": {"notes": ["Aligned by the mean electrostatic potential, HSE06's valence-band top lies 0.29 eV below r²SCAN's, and its conduction-band bottom 0.08 eV above r²SCAN's, whose gap is 1.97 eV with the supercell's settings. These values leave out spin–orbit coupling, which hardly changes the ground state's gap. Unless it is said below, a deep level stays put while those edges move, so its depth changes by that edge's shift.", "The defect is neutral at every Fermi level, with no level in the gap. No positive state was found to be stable in the gap (though the crossing (+2/0) lies only 0.26 eV inside the valence band).", "At a charge of 0, it has 4 P at 2.28 Å, where Sn had 4 P at 2.52 Å.", "At a charge of +2 it or the atoms near it can rearrange, but the best such structure that was found misses being stable by 0.53 eV where it comes nearest: it has 4 P at 2.26 to 2.34 Å, where Sn had 4 P at 2.52 Å, and one P atom has moved 1.0 Å towards the defect's site.", "These energies put the crystal 4 meV per atom above its competing phases of other formulas, which is within the functional's error, so it is taken as level with them, which narrows the chemical potentials' range or fixes them.", "With the Fermi level at the valence-band top, the formation energy is 6.08 eV at a charge of −2. By these runs that charge is never stable, and in a larger cell the defect may not keep it."]}, "run_times": {"this_property": ["Our DFT code, r²SCAN single point (8 atoms, 4×4×4 k-mesh): 6 s on 4 vCPUs (AMD EPYC).", "Our DFT code, HSE06 single point with band energies (8 atoms, 4×4×4 k-mesh, bands at 2 k-points): 41 s on 16 vCPUs (AMD EPYC).", "Our DFT code, r²SCAN single point with band energies (8 atoms, 5×5×5 k-mesh, bands at 4 k-points): 9 s on 4 vCPUs (AMD EPYC).", "Our DFT code, r²SCAN DFPT Γ-point phonons, permittivity and Born charges with their ground state (8 atoms, 75 k-points, further k-points of its own for the field's response): 23 s on 16 vCPUs (AMD EPYC).", "pydefect, finite-size charge corrections, 17 runs: 2 to 3 s each on 4 vCPUs, summing to 40 s.", "Its runs, timed or not, include those on the perfect crystal, and any on an element, but not those behind its hull of competing phases."]}}